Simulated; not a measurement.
{"formula": "VMnFeCo", "space_group": "F-43m", "property": "magnetocrystalline anisotropy and orbital moments", "method": {"name": "r²SCAN with spin–orbit coupling, by second variation with a local stand-in for r²SCAN's exchange–correlation kernel in the spins' response", "program": "dft", "known_error": "We haven't tested its orbital moments against measurements."}, "notes": ["In the calculated order, spins are opposed in all of the Fe–V pairs at 2.52 Å and in all of the Mn–V pairs at 2.52 Å. The real crystal's pattern can be another.", "Orbital moments are means over a site's atoms, within atomic spheres, in second variation, and positive where parallel to the atom's spin.", "The finest k-mesh has 729 points, with 41 empty bands and a smearing of 0.1 eV.", "The remaining notes are on the crystal's structure and ground state.", "r²SCAN puts the magnetic metals Cr, Fe and Co too low in energy beside many of their compounds, so one that has been made can seem unstable, most of all where that element is among its competing phases.", "r²SCAN can give a metal moments that are too large, or that the real one lacks, and can choose the wrong order."], "structure": {"cell": {"a": 5.822}, "sites": [["V", "4a", 0, 0, 0], ["Mn", "4c", 0.25, 0.25, 0.25], ["Fe", "4d", 0.75, 0.75, 0.75], ["Co", "4b", 0.5, 0.5, 0.5]], "relaxed_in": "r²SCAN", "starting_structure": "a calculated one from the Alexandria database"}, "values": {"anisotropy_constant_MJ_per_m3": null, "spin_magnetisation_T": 1.17, "orbital_moments_μB": {"spins along a": {"V": -0.02, "Mn": 0.009, "Fe": 0.039, "Co": 0.057}}}, "ground_state": {"method": "r²SCAN", "program": "dft", "energy_above_hull_meV_per_atom": 19, "magnetic_order": "ferrimagnetic"}, "notes_on_the_results": {"notes": ["Spin–orbit coupling is added to the collinear state by second variation. In r²SCAN the spin moments within atomic spheres are V −1.94, Mn 3.09, Fe 2.82, Co 1.68 μB.", "The crystal and its order are cubic, so to second order in the coupling no direction is favoured. The fourth-order constant that is left isn't calculated. In a metal it is usually some hundredths of a MJ/m³, but can be much more where an atom has a large orbital moment."]}, "run_times": {"this_property": ["r²SCAN single point with force-theorem magnetic anisotropy (4 atoms, 9×9×9 k-mesh, spin-polarised): 15 s on 4 vCPUs (AMD EPYC)."]}}